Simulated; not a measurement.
{"formula": "Ta2NbSe4", "space_group": "C2/m", "property": "Bader charges", "method": {"name": "r²SCAN, with Bader's analysis of the density", "program": "our DFT code", "known_error": "In our tests on over 100 crystals, our DFT code's and VASP's mean charges of an element differed by 0.01 e in the median, and by about 0.3 e at most, in perchlorates, where our DFT code's match a calculation with all the electrons."}, "notes": ["Sites are numbered by element in the order of the structure's list, and are given only where an element's atoms differ by 0.05 e or more.", "A Bader charge is not an oxidation state: in a salt it's usually smaller, and in an alloy it also counts how the atoms share the space.", "Our own script averages the atoms' charges, and gives any maximum of the density on a bond between two like atoms of a non-metal or metalloid to those atoms.", "Electrons between the atoms, as in an electride, count as an atom's unless the density has a maximum there.", "The values leave out spin–orbit coupling.", "The remaining notes are on the crystal's structure and ground state.", "r²SCAN can give a metal moments that are too large, or that the real one lacks, and can choose the wrong order."], "structure": {"cell": {"a": 14.178, "b": 3.47, "c": 6.333, "beta": 114.58}, "sites": [["Ta", "4i", 0.2555, 0, 0.3246], ["Nb", "2a", 0, 0, 0], ["Se", "4i", 0.1048, 0, 0.4537], ["Se", "4i", 0.3583, 0, 0.0209]], "relaxed_in": "r²SCAN", "starting_structure": "a calculated one from the Alexandria database"}, "values": {"mean_charges_e": {"Ta": 1.31, "Nb": 1.35, "Se": -0.99}, "charges_of_unlike_sites_e": {"Se1": -0.93, "Se2": -1.05}, "mean_basin_volumes_Å3": {"Ta": 14.6, "Nb": 15.6, "Se": 24.2}}, "ground_state": {"method": "r²SCAN", "program": "our DFT code", "energy_above_hull_meV_per_atom": 44, "magnetic_order": "antiferromagnetic"}, "run_times": {"this_property": ["Our DFT code, r²SCAN single point with Bader charges (14 atoms, 336 k-points, spin-polarised): 57 s on 16 vCPUs (AMD EPYC)."]}}